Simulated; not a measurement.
{"formula": "CsAu", "space_group": "Pm-3m", "property": "relaxed structure and ground state", "method": {"name": "r²SCAN+rVV10", "program": "dft", "spin_orbit_shift_from": {"band gap": "r²SCAN+rVV10+SOC", "formation energy": "r²SCAN+rVV10+SOC"}, "in_general": "The crystal is relaxed with density functional theory in a plane-wave PAW code, using r²SCAN+rVV10, with spin. That is r²SCAN, a meta-GGA functional, with the nonlocal rVV10 term for dispersion forces. DFT starts from a learned potential's guess (PET-MAD or PET-OMat) where that lies near the starting structure, and from the starting structure too where the guess goes far. A few collinear magnetic orders are tried wherever a moment survives, and the relaxation keeps the starting symmetry unless such an order lowers it. All this is at 0 K, for perfectly ordered crystals, without zero-point energy, spin–orbit coupling or a Hubbard U."}, "values": {"volume_Å3_per_atom": 36.77, "density_g_per_cm3": 7.45, "formation_energy_eV_per_atom": -0.317, "cohesive_energy_eV_per_atom": 2.61, "band_gap_eV": 1.19, "least_direct_gap_eV": 1.67, "formation_energy_with_spin_orbit_eV_per_atom": -0.255, "band_gap_with_spin_orbit_eV": 1.15, "magnetic_order": "none"}, "structure": {"cell": {"a": 4.19}, "sites": [["Cs", "1a", 0, 0, 0], ["Au", "1b", 0.5, 0.5, 0.5]], "relaxed_in": "r²SCAN+rVV10", "starting_structure": "a measured one from the Crystallography Open Database", "before_relaxation": {"space_group": "Pm-3m", "cell": {"a": 4.258}, "sites": [["Cs", "1a", 0, 0, 0], ["Au", "1b", 0.5, 0.5, 0.5]]}}, "measured": ["Measured at 293 K: a = 4.258 Å (Zachwieja, Zeitschrift für anorganische und allgemeine Chemie 619, 1095, 1993; COD 1517937). The relaxed volume is 4.7% smaller."], "notes_on_the_results": {"notes": ["Relaxed CsAu: space group Pm-3m, 2 atoms in the primitive cell, 36.77 Å³ per atom, 7.45 g/cm³", "Neighbours: Cs has 8 Au at 3.63 Å and 6 Cs at 4.19 Å. Au has 8 Cs at 3.63 Å [cube].", "Formation energy: −0.317 eV per atom, from bcc Cs (space group Im-3m) and fcc Au (space group Fm-3m).", "Magnetism: no moments survive from a start with parallel spins.", "Band gap (r²SCAN+rVV10): 1.19 eV, indirect, from R to X. The least direct gap is 1.67 eV, at R.", "Band gap in r²SCAN+rVV10, with spin–orbit coupling: 1.15 eV, against 1.19 eV without it. With it the least direct gap is 1.25 eV.", "In r²SCAN+rVV10 the coupling raises the formation energy by 0.062 eV per atom, to −0.255."]}, "run_times": {"this_calculation": ["r²SCAN+rVV10 single point, 2 runs (2 atoms): 2 s (5×5×5 k-mesh) and 18 s (108 k-points, spin-polarised) on 4 vCPUs.", "r²SCAN+rVV10 relaxation, 2 runs (2 atoms): 5 s (500 k-points, 4 steps) and 10 s (108 k-points, 7 steps) on 4 vCPUs (AMD EPYC).", "r²SCAN+rVV10 single point with band energies, 2 runs (2 atoms, 128 k-points): 2 s (bands at 50 k-points) and 2 s (bands at 5 k-points) on 4 vCPUs (AMD EPYC).", "r²SCAN+rVV10+SOC single point with band energies (2 atoms, 5×5×5 k-mesh, bands at 7 k-points): 6 s on 4 vCPUs (AMD EPYC).", "Together these used 3.0 vCPU-minutes."]}}